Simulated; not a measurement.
{"formula": "NaCeP2Se6", "space_group": "P2_1/c", "property": "magnetic ordering temperature, exchange couplings and magnons", "method": {"name": "r²SCAN+rVV10 fit to collinear orders' energies, with a classical Monte Carlo", "program": "The DFT code and UppASD 6.0.2", "known_error": "Our tests had too few crystals with such spins to give its error."}, "notes": ["These values belong to the calculated collinear order, which may well not be the real one, and another order would have others.", "The couplings are from the energies of collinear orders, with the relaxed crystal held. 19 runs were made, in cells of up to 80 atoms. The k-meshes have 12 to 24 points.", "The Curie–Weiss temperature is much rougher than an ordering temperature, and can have the wrong sign where couplings compete.", "With the same couplings, quantum spins S would have mean-field and Curie–Weiss temperatures (S + 1)/S times as large as these classical ones.", "The remaining notes are on the crystal's structure and ground state.", "r²SCAN leaves the 4f electron of trivalent Ce at the Fermi level, which can make an insulator a metal. A partly filled 4f shell has several states in r²SCAN, and a calculation can end in one that is up to 0.1 eV per atom above the lowest.", "r²SCAN+rVV10 can choose the wrong magnetic order, or give one to a crystal that really has none."], "caution": "Some of these results are doubtful; see the notes after them.", "structure": {"cell": {"a": 12.112, "b": 7.681, "c": 11.686, "beta": 111.77}, "sites": [["Na", "4e", 0.1426, 0.1097, 0.3767], ["Ce", "4e", 0.3422, 0.6075, 0.5877], ["P", "4e", 0.1918, 0.6125, 0.2465], ["P", "4e", 0.3187, 0.0996, 0.7479], ["Se", "4e", 0.0833, 0.5015, 0.3392], ["Se", "4e", 0.1123, 0.7, 0.0557], ["Se", "4e", 0.2042, 0.2065, 0.1257], ["Se", "4e", 0.3079, 0.6785, 0.8525], ["Se", "4e", 0.4054, 0.1957, 0.9374], ["Se", "4e", 0.4488, 0.5261, 0.183]], "relaxed_in": "r²SCAN+rVV10", "starting_structure": "a measured one from the Crystallography Open Database"}, "values": {"curie_temperature_K": null}, "ground_state": {"method": "r²SCAN+rVV10", "program": "dft", "energy_above_hull_meV_per_atom": 0, "magnetic_order": "ferromagnetic", "kind_of_order_is_decided_in_this_method": false}, "notes_on_the_results": {"notes": ["Those differ slightly, which adds to the error of any difference between the runs, and can by itself fail a check.", "The fit is too poor for any of the figures below to be given as a value. Such a misfit comes from couplings of more than two spins, from orbitals that are filled differently in different orders, or from longer couplings than could be fitted.", "They are fitted to E = −Σ J e·e over pairs of unit vectors, so a positive J favours parallel spins. There are 7 couplings, out to 8.0 Å, which take in those of longer bonds. Of the couplings, 6 are too small to tell from none, and taken as none. The fit misses the energies by 1.9 meV per spin, where those energies span 7.2 meV per spin. The spins are Ce 1.0 μB, by the orders' net moments. Spin–orbit coupling is left out, and the functional describes the f moments of Ce badly, so what follows may be far from the truth.", "The chief couplings in meV, each with the first atom's number of such neighbours: Ce–Ce +1.70 (2 at 7.68 Å).", "All of one atom's couplings add up to: Ce +3.41 meV.", "In the model this order is stable against every small turn, so no spiral, canting or other order lies lower.", "In a classical Monte Carlo (UppASD) it orders at 0.24 K, against 13 K in mean field. Its couplings of over a twentieth of the strongest join the spins only into chains. The Monte Carlo's figure then rests on what little holds the order together, and on the shape of the sample that was simulated, so it isn't given as a value. Whether and where the real crystal orders would also depend on quantum fluctuations and on the anisotropy, which is left out. The Curie–Weiss temperature is +13 K for these classical spins.", "Magnons, by UppASD's linear spin-wave theory without anisotropy: their band is 14 meV wide, and some spins twist almost freely, at least in one direction, so no stiffness is given for the long waves.", "The remaining notes are on the crystal's structure and ground state.", "The magnetic order is undecided, since the lowest states are too close to rank with confidence.", "Beside the open 4f shell of trivalent Ce, the gap in r²SCAN+rVV10 usually opens at the 4f levels, and one of this size was typically a third of HSE06's in our tests."]}, "run_times": {"this_property": ["r²SCAN+rVV10 single point, 5 runs (spin-polarised): from 9.3 min (40 atoms, 24 k-points) to 23 min (80 atoms, 12 k-points) on 16 vCPUs, summing to 80 min.", "r²SCAN+rVV10 single point, 7 runs (spin-polarised): from 16 min (40 atoms, 24 k-points) to 43 min (80 atoms, 12 k-points) on 32 vCPUs (Intel Xeon), summing to 3.7 h.", "r²SCAN+rVV10 single point, 7 runs (spin-polarised): from 78 s (40 atoms, 24 k-points) to 2.8 min (80 atoms, 12 k-points) on 16 vCPUs (Intel Xeon), summing to 14 min.", "r²SCAN+rVV10 single point, with its SCF unconverged, 6 runs (80 atoms, 12 k-points, spin-polarised): 15 to 67 min each on 16 vCPUs (Intel Xeon), summing to 3.7 h.", "UppASD, classical Heisenberg Monte Carlo temperature scan with the model's ground state and spin waves (4 spins and 4 couplings per cell, supercells of some thousands of spins): 20 s on 16 vCPUs (AMD EPYC).", "Together these used 202 vCPU-hours."]}}